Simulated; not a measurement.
{"formula": "La2Rh4Bi3Sb", "space_group": "P-4m2", "property": "Bader charges", "method": {"name": "r²SCAN, with Bader's analysis of the density", "program": "our DFT code", "known_error": "In our tests on over 100 crystals, our DFT code's and VASP's mean charges of an element differed by 0.01 e in the median, and by about 0.3 e at most, in perchlorates, where our DFT code's match a calculation with all the electrons."}, "notes": ["Sites are numbered by element in the order of the structure's list, and are given only where an element's atoms differ by 0.05 e or more.", "A Bader charge is not an oxidation state: in a salt it's usually smaller, and in an alloy it also counts how the atoms share the space.", "Our own script averages the atoms' charges, and gives any maximum of the density on a bond between two like atoms of a non-metal or metalloid to those atoms.", "Electrons between the atoms, as in an electride, count as an atom's unless the density has a maximum there.", "The values leave out spin–orbit coupling.", "The remaining notes are on the crystal's structure and ground state.", "The magnetic orders were compared without spin–orbit coupling, which is strong on Rh, and can change which is lowest."], "caution": "The crystal's structure or ground state is in some doubt; see the notes after the results.", "structure": {"cell": {"a": 4.676, "c": 10.596}, "sites": [["La", "2g", 0, 0.5, 0.2464], ["Rh", "1a", 0, 0, 0], ["Rh", "1b", 0.5, 0.5, 0], ["Rh", "2g", 0, 0.5, 0.6185], ["Bi", "1c", 0.5, 0.5, 0.5], ["Bi", "2g", 0, 0.5, 0.8682], ["Sb", "1d", 0, 0, 0.5]], "relaxed_in": "r²SCAN", "starting_structure": "a calculated one from the Alexandria database"}, "values": {"mean_charges_e": {"La": 1.58, "Rh": -0.79, "Bi": 0.0, "Sb": -0.01}, "charges_of_unlike_sites_e": {"Rh1": -0.66, "Rh2": -0.67, "Rh3": -0.9, "Bi1": 0.13, "Bi2": -0.07}, "mean_basin_volumes_Å3": {"La": 23.6, "Rh": 21.8, "Bi": 24.7, "Sb": 23.3}}, "ground_state": {"method": "r²SCAN", "program": "our DFT code", "energy_above_hull_meV_per_atom": 38, "magnetic_order": "ferromagnetic", "kind_of_order_is_decided_in_this_method": false}, "notes_on_the_results": {"notes": ["The remaining notes are on the crystal's structure and ground state.", "The magnetic order is undecided, since the lowest states are too close to rank with confidence. DFT often gives a metal weak moments that the real one lacks, so this one's may not be real."]}, "run_times": {"this_property": ["Our DFT code, r²SCAN single point with Bader charges (10 atoms, 512 k-points, spin-polarised): 42 s on 16 vCPUs (AMD EPYC)."]}}